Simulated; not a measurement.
{"formula": "C22H32S4", "space_group": "P-1", "property": "relaxed structure and formation energy", "method": {"name": "r²SCAN+rVV10", "program": "dft", "known_error": "On molecular and organic crystals with hydrogen in our tests, none with a Hubbard U, it put 14 formation energies 0.1 eV per atom below their measured enthalpies, and made volumes 5% too small, on average. Its competing phases and elements may have used any of our builds. Put on one zero, their energies agreed within 0.13 meV per atom in nine of ten, but about one magnetic run in fifty ended in another state."}, "notes": ["The hull is built from a list of measured and predicted phases of these elements, in the same method. Most of those were relaxed by a learned potential and then loosely by DFT, which in a few left the potential's cell as it was.", "The formation energy leaves out zero-point energy, which matters with so much hydrogen.", "The cohesive energy is relative to free atoms, and not to free molecules.", "An organic compound can lie far above the hull and still keep, since its bonds change only over high barriers.", "The groups are judged by their atoms' distances, and leave out bonds to metals.", "A label such as C1 counts that element's sites, in the structure's order.", "The formation energy is relative to graphite, H₂ molecules and orthorhombic S₈.", "Our list of phases has no other structure of this formula, so none was compared."], "caution": "Some of these results are doubtful; see the notes after them.", "values": {"formation_energy_eV_per_atom": -0.074, "energy_above_hull_meV_per_atom": 104, "cohesive_energy_eV_per_atom": 4.5, "band_gap_eV": 1.76, "gap_is_direct": false, "least_direct_gap_eV": 1.88, "density_g_per_cm3": 1.39, "volume_Å3_per_atom": 8.73, "magnetic_order": "none", "covalent_groups_of_non_metals_per_formula_unit": {"C22H32S4": 1}, "dimensions_of_bonding": 0, "is_polar": false, "nearest_neighbours_Å": {"C–H": 1.09, "C–C": 1.34, "C–S": 1.74}, "neighbours": {"C1 and C3": "2 C at 1.34 to 1.49 Å (113° apart) and 1 S at 1.74 Å", "C2, C4 and C10": "2 H at 1.09 to 1.10 Å (106 to 107° apart) and 2 C at 1.49 to 1.56 Å (C–C–C 103 to 116°)", "C5, C7 and C11": "3 H at 1.09 Å and 1 C at 1.52 to 1.53 Å", "C6": "1 H at 1.09 Å and 3 C (1 at 1.54 and 2 at 1.56 Å)", "C8": "4 C (2 at 1.53 and 2 at 1.54 Å)", "C9": "1 C at 1.35 Å and 2 S at 1.76 Å", "H1, H2, H3, H4, H5, H6, H7, H8, H9, H10, H11, H12, H13, H14, H15 and H16": "1 C at 1.09 to 1.10 Å", "S1 and S2": "2 C at 1.74 to 1.76 Å (94° apart)"}, "lowest_mixture_of_other_formulas": [{"formula": "CH4", "space_group": "I-43m", "share_of_atoms": 0.69, "formation_energy_eV_per_atom": -0.258, "structure_is_from": "the Materials Project"}, {"formula": "C", "share_of_atoms": 0.241}, {"formula": "S", "share_of_atoms": 0.069}], "energy_above_that_mixture_meV_per_atom": 104}, "measured": ["Measured at 293 K: a = 6.320 Å, b = 6.387 Å, c = 14.408 Å, α = 91.12°, β = 93.17° and γ = 110.22° (Kanno et al., Journal of Materials Chemistry, 2009; COD 7201292). The relaxed volume is 7.0% smaller. In the measured cell, the relaxed fractional coordinates put every atom but H within 0.27 Å of its measured place, and every H within 0.48 Å. A measured place of H is often rough, above all where it was found with X-rays, which hardly see H and put it too near the atom that it is bonded to.", "Measured: volume 9.39 Å³/atom (293 K, diffraction)."], "structure": {"cell": {"a": 5.965, "b": 6.225, "c": 14.452, "alpha": 93.24, "beta": 91.42, "gamma": 108.83}, "sites": [["C", "2i", 0.0223, 0.3506, 0.3697], ["C", "2i", 0.0602, 0.3418, 0.6951], ["C", "2i", 0.0938, 0.5775, 0.3677], ["C", "2i", 0.1926, 0.7655, 0.6915], ["C", "2i", 0.1994, 0.6129, 0.8925], ["C", "2i", 0.2719, 0.5634, 0.7211], ["C", "2i", 0.2734, 0.1297, 0.0764], ["C", "2i", 0.3771, 0.5891, 0.8213], ["C", "2i", 0.4039, 0.4925, 0.4726], ["C", "2i", 0.3995, 0.1974, 0.1717], ["C", "2i", 0.4472, 0.3779, 0.838], ["H", "2i", 0.0362, 0.7332, 0.2445], ["H", "2i", 0.0297, 0.4756, 0.8818], ["H", "2i", 0.1215, 0.2109, 0.6609], ["H", "2i", 0.1484, 0.8603, 0.7507], ["H", "2i", 0.1144, 0.9813, 0.0797], ["H", "2i", 0.1647, 0.7743, 0.8893], ["H", "2i", 0.2168, 0.265, 0.0492], ["H", "2i", 0.3314, 0.8883, 0.6556], ["H", "2i", 0.2661, 0.6068, 0.963], ["H", "2i", 0.2912, 0.2251, 0.8367], ["H", "2i", 0.2758, 0.2262, 0.2221], ["H", "2i", 0.3854, 0.084, 0.0255], ["H", "2i", 0.4141, 0.5567, 0.676], ["H", "2i", 0.4363, 0.6489, 0.2157], ["H", "2i", 0.4489, 0.0535, 0.1948], ["H", "2i", 0.4609, 0.6061, 0.0944], ["S", "2i", 0.1901, 0.2295, 0.4363], ["S", "2i", 0.3502, 0.7343, 0.4323]], "relaxed_in": "r²SCAN+rVV10", "before_relaxation": {"source": "a measured one from the Crystallography Open Database", "space_group": "P-1", "cell": {"a": 6.32, "b": 6.387, "c": 14.408, "alpha": 91.12, "beta": 93.17, "gamma": 110.22}, "sites": [["C", "2i", 0.0321, 0.3409, 0.3736], ["C", "2i", 0.0544, 0.364, 0.6943], ["C", "2i", 0.0978, 0.5624, 0.3696], ["C", "2i", 0.1742, 0.7778, 0.6876], ["C", "2i", 0.2136, 0.6187, 0.8901], ["C", "2i", 0.2569, 0.5845, 0.717], ["C", "2i", 0.2766, 0.1103, 0.0881], ["C", "2i", 0.373, 0.6108, 0.816], ["C", "2i", 0.4052, 0.4903, 0.4737], ["C", "2i", 0.4195, 0.1715, 0.1794], ["C", "2i", 0.4492, 0.4106, 0.8311], ["H", "2i", 0.0177, 0.6946, 0.2507], ["H", "2i", 0.0855, 0.4851, 0.8856], ["H", "2i", 0.1014, 0.255, 0.6648], ["H", "2i", 0.1384, 0.8482, 0.7405], ["H", "2i", 0.155, 0.9738, 0.0934], ["H", "2i", 0.1661, 0.7431, 0.8812], ["H", "2i", 0.2176, 0.2253, 0.0737], ["H", "2i", 0.2841, 0.886, 0.655], ["H", "2i", 0.2896, 0.633, 0.9499], ["H", "2i", 0.3212, 0.2768, 0.8268], ["H", "2i", 0.3241, 0.1847, 0.2264], ["H", "2i", 0.367, 0.0946, 0.0399], ["H", "2i", 0.3686, 0.5842, 0.6755], ["H", "2i", 0.451, 0.5954, 0.2151], ["H", "2i", 0.4721, 0.0522, 0.1929], ["H", "2i", 0.4747, 0.5746, 0.109], ["S", "2i", 0.1991, 0.228, 0.4414], ["S", "2i", 0.3467, 0.7236, 0.4321]]}}, "notes_on_the_results": {"notes": ["DFT reaches this structure both by itself and after a learned potential has taken the relaxation's first steps. No distortion of lower symmetry was looked for, except any that an order of spins or orbitals brings, so the crystal may be unstable against one.", "Its volume ends 7% smaller than in the measured structure from which it began. The calculation leaves out thermal and zero-point expansion.", "The strongest bonds, judged by their lengths, form separate C₂₂H₃₂S₄ groups, and the shortest contact between those is H–H at 2.10 Å. Between atoms other than H it is C–C at 3.51 Å.", "No moments survive from a start with parallel spins.", "The band gap is indirect, from the zone-boundary point k = (0, 0, 0.5) to the zone-boundary point k = (0.5, 0, 0). The least direct gap lies at Γ. Here k is in the reciprocal axes of the conventional cell.", "In our tests on crystals of molecules, so narrow a gap in r²SCAN+rVV10 was typically 25 to 40% narrower than HSE06's, which may itself be too narrow."]}, "run_times": {"relaxation_and_ground_state": ["The learned potential PET-MAD, first guess at the structure, which DFT may not use (58 atoms): 63 s on 4 vCPUs (AMD EPYC).", "r²SCAN+rVV10 single point, 2 runs (58 atoms, 24 k-points, spin-polarised): 15 to 29 s each on 16 vCPUs (Intel Xeon).", "r²SCAN+rVV10 relaxation, 5 runs (58 atoms): from 14 s (24 k-points, 2 steps) to 47 s (24 k-points, 10 steps) on 16 vCPUs (Intel Xeon), summing to 2.9 min.", "r²SCAN+rVV10 single point with band energies, 3 runs (58 atoms, 24 k-points): from 18 s (bands at 30 k-points) to 29 s (bands at 82 k-points) on 16 vCPUs (Intel Xeon), summing to 69 s.", "Together these used 80 vCPU-minutes."]}}